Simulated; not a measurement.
{"formula": "Bi3Ga5O12", "space_group": "Ia-3d", "property": "point defect", "of": {"defect": "interstitial O"}, "method": {"name": "HSE06 supercell at one k-point, with the atoms held where r²SCAN left them after a search in PBEsol, and corrected for its size", "program": "VASP 6.6.1, with our DFT code for the band gap and the permittivities, and pydefect 0.10.1 for the correction"}, "notes": ["Only its likeliest places were calculated, so a lower one may have been missed. Only the nearest neighbours are listed, so longer bonds may be left out.", "In such a compound of Bi, HSE06's gap may be too wide as well as too narrow, and the levels' depths err with it.", "The remaining notes are on the crystal's structure and ground state.", "With spin–orbit coupling a gap in r²SCAN is usually too narrow, so it needn't be nearer the real one than the gap without."], "caution": "Some of these results are doubtful; see the notes after them.", "values": {"host_band_gap_eV": 4.41, "stable_charges": [0, -2], "further_charges_may_be_stable": true, "transition_levels": [{"charges": "0/-2", "above_valence_band_eV": 1.57, "below_conduction_band_eV": 2.84}]}, "structure": {"cell": {"a": 12.534}, "sites": [["Bi", "24c", 0.125, 0, 0.25], ["Ga", "16a", 0, 0, 0], ["Ga", "24d", 0.375, 0, 0.25], ["O", "96h", 0.0311, 0.0514, 0.6478]], "relaxed_in": "r²SCAN", "starting_structure": "a calculated one from the Alexandria database"}, "ground_state": {"method": "r²SCAN", "program": "our DFT code", "energy_above_hull_meV_per_atom": 25, "magnetic_order": "none"}, "notes_on_the_results": {"notes": ["Charges from +2 to −2 were calculated, in a supercell of 80 atoms whose images lie 10.9 Å apart. There, at one mean-value k-point, away from Γ, VASP relaxed 16 defect structures with PBEsol, and then, with r²SCAN, the best at each charge that the defect held. A relaxation stops, often at its first step in the second functional, once it is predicted to gain under 4 meV more in the first or 8 meV in the second, and that gain is counted. One that runs out of steps may have up to 50 meV left. The size correction (after Kumagai and Oba) uses a static permittivity of 54.", "VASP then ran HSE06 on four of the defect's structures and on the perfect cell, with the atoms held. Those are the states that were stable in r²SCAN or might become so, and the hybrid hasn't tested any other charge. The valence-band top is the perfect cell's highest level, moved by r²SCAN's step from its k-point to the true top, and the gap of 4.4 eV is HSE06's by our DFT code. These values leave out spin–orbit coupling, which narrows the ground state's gap by 0.59 eV.", "As the Fermi level rises through the gap, the defect's charge goes from 0 to −2. (0/−2) lies 1.57 eV above the valence-band top and 2.84 eV below the conduction-band bottom. It takes more than one electron at once (negative U), and there the charge −1 lies 0.48 eV higher. No positive state was found to be stable in the gap.", "Counting from the valence-band top, the study from r²SCAN's energies, in the same gap, has (0/−2) at 1.47 eV.", "At a charge of −2, it has 2 Ga at 1.89 Å, 2 O at 2.30 Å and 2 Bi at 2.31 to 2.33 Å. At a charge of 0, it has 1 O at 1.50 Å.", "At a charge of 0, HSE06 leaves a force of 1.4 eV/Å, net of any in the perfect cell, on an atom, so that state might gain up to some tenths of an eV by relaxing.", "At a charge of +1, r²SCAN's own state would be stable. It is left out, since this method can't put a further hole's energy on the same footing as the trapped first one's, so the defect may well turn positive.", "The remaining notes are on the crystal's structure and ground state.", "The ground state's band edges weren't searched for again with spin–orbit coupling, so its gap with that may be too wide.", "Without spin–orbit coupling, a wide gap in r²SCAN of an oxide of Bi is typically within about 10% of the measured edge of absorption."], "on_the_method": {"known_error": "This sort of defect wasn't checked systematically, but donors' levels deeper than 0.1 eV were 0.3 eV from measured ones on average, and anion vacancies' 0.5 eV."}}, "run_times": {"this_property": ["Our DFT code, r²SCAN single point (80 atoms, 3×3×3 k-mesh): 11 s on 16 vCPUs (AMD EPYC).", "Our DFT code, HSE06 single point with band energies (80 atoms, 2×2×2 k-mesh, bands at 2 k-points): 6.7 min on 32 vCPUs (Intel Xeon).", "Our DFT code, r²SCAN single point with band energies (80 atoms, 3×3×3 k-mesh, bands at 4 k-points): 14 s on 16 vCPUs (AMD EPYC).", "Our DFT code, r²SCAN DFPT Γ-point phonons, permittivity and Born charges with their ground state (80 atoms, 3×3×3 k-mesh, further k-points of its own for the field's response): 8.0 min on 16 vCPUs (AMD EPYC).", "pydefect, finite-size charge corrections, 27 runs: 2 to 4 s each on 4 vCPUs (AMD EPYC), summing to 64 s.", "Its runs, timed or not, include those on the perfect crystal, and the semilocal search for the defect's structures."]}}